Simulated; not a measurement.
{"material": "Fm-3m TaN(100) on P4/mmm CoPt(001)", "family": "joints between two conductors", "design": {"substrate": "CoPt", "film": "TaN Fm-3m", "fit": 1}, "method": "One abrupt interface between two stoichiometric slabs in vacuum, at 0 K, with the film strained to the substrate. Indices are on the axes of each space group's standard setting. Each crystal was relaxed beforehand in r²SCAN+rVV10 in VASP. The learned potential PET-MAD ranked its faces and endings, and with D3 chose the arrangement, and but for magnetic metals and some other magnets set the film's thinning and inner displacements and each slab's far face, which DFT holds as they are. r²SCAN+rVV10 in our DFT code (PAW, 480 eV, dipole correction) relaxed up to 6 Å on each side of the interface, and the same atoms of each slab alone, for up to three pairs of endings. The values are those of the pair with the highest work of separation less the cost of its two cuts, which is the potential's less what the bare slabs gain in DFT.", "check_against_measurements": {"summary": "The works were compared with published values for 30 pairs. The 6 pairs of solid elements, whose values rest on estimated surface energies, were 0.27 J/m² off (root mean square), but the 24 of a metal on a carbide, nitride or boride, mostly measured as liquid drops and then raised by 28% (the median by which the solid metals' calculated surface energies exceed their liquids' measured surface tensions), were 1.3 J/m² too high on average, and their differences hardly beat predicting none (1.15 against 1.26 J/m²). The work functions of 41 faces, nearly all of elements, were 0.31 eV off, and 0.11 eV too low on average. Works between other compounds, and the distance, are unchecked. About a fifth of the library was added after this comparison: most of its magnets, ordered alloys and semimetals, every crystal of over 24 atoms, and those with Pr, Nd or a noble gas.", "properties": {"work of separation": {"bar": "missed, with an error in a change of 1.18 J/m², against a bar of 0.45 and 1.44 for predicting no change", "least_change_taken_as_resolved": "1.45 J/m²"}, "contact potential": {"bar": "missed, with an error in a change of 0.41 eV, against a bar of 0.30 and 0.82 for predicting no change", "least_change_taken_as_resolved": "0.45 eV"}}}, "warnings": ["Nothing tests how far the two crystals would react in time, or whether this interface could be grown. Other faces, endings or oxygen contents can give very different values."], "caution": "Some of these results are doubtful; see the notes after them.", "substrate": {"formula": "CoPt", "space_group": "P4/mmm", "lattice_lengths_A": [2.672, 2.672, 3.711], "face": "(001)", "cells_in_the_ending": 1, "outer_planes_before_relaxing": "Pt, Co at 1.9 Å", "on_the_relaxed_bare_face": "each element's outermost atom lies at a depth of 0.0 Å for Pt and 1.8 Å for Co", "bare_work_function_eV": 5.23}, "film": {"formula": "TaN", "space_group": "Fm-3m", "lattice_lengths_A": [4.389, 4.389, 4.389], "face": "(100)", "cells_in_the_ending": 1, "outer_planes_before_relaxing": "TaN, TaN at 2.2 Å", "on_the_relaxed_bare_face": "each element's outermost atom lies at a depth of 0.0 Å for N and 0.4 Å for Ta", "note": "The lattice lengths are the unstrained crystal's, and the bare levels the strained film's.", "bare_work_function_eV": 3.86}, "fit": "4 cells of TaN(100) on 5 of CoPt(001), with [01-1] along [120], in 35.7 Å² and 88 atoms; the film is strained by −3.7% and −3.7% in the plane and +2.1% along its normal", "values": {"work_of_separation_J_per_m2": 3.53, "shortest_distance_across_A": 2.6, "contact_potential_eV": -1.37}, "standard_errors": {}, "definitions": {"work_of_separation_J_per_m2": "The energy to part the interface into two relaxed slabs, with the film still strained.", "shortest_distance_across_A": "The shortest distance between an atom of the substrate and one of the film.", "contact_potential_eV": "The film's work function less the substrate's, on the bare faces that join."}, "search": ["the learned potential PET-MAD, with D3's dispersion, relaxed 32 placings of 2 pairs of endings, and has a work of separation of 4.12 J/m² for this one", "CoPt ends, before relaxing and in one cell of its face, in Pt, Co at 1.9 Å", "TaN ends, before relaxing and in one cell of its face, in TaN, TaN at 2.2 Å", "the potential has no spin, and was given Ni in place of Co", "in the search, ferromagnetic CoPt kept its bulk's structure throughout"], "other_endings": ["in the same DFT with CoPt ending in Co, Pt at 1.9 Å, which ranks 1.25 J/m² behind: contact potential −0.63 eV and work of separation 2.36 J/m², with a bare work function of 4.49 eV for CoPt and Ta–Co nearest across (its joined cell's furthest atom, of N, moved 0.80 Å; less sure, for a slab that may have changed form)"], "bonding": "shortest distance across 2.60 Å (Ta–Pt, the film's atom first); contacts within 1.17 times their covalent radii and 0.7 Å of both atoms' shortest: Ta–Pt 25.2 per nm² at 2.60–2.85 Å", "structure": {"cell_A": [[2.672, 5.344, 0.0], [-5.344, 2.672, 0.0], [0.0, 0.0, 43.2]], "symbols": "Co Pt Co Pt Co Pt Co Pt Co Pt Co Pt Co Pt Co Pt Co Pt Co Pt Co Pt Co Pt Co Pt Co Pt Co Pt Co Pt Co Pt Co Pt Co Pt Co Pt Ta N Ta N Ta N Ta N Ta N Ta N Ta N Ta N Ta N Ta N Ta N Ta N Ta N Ta N Ta N Ta N Ta N Ta N Ta N Ta N Ta N Ta N Ta N Ta N", "substrate_atoms": 40, "positions_from_the_learned_potential_A": [[-2.67, 2.67, 7.55], [-1.34, 4.01, 9.41], [-2.67, 2.67, 11.26], [-1.34, 4.01, 13.12], [-2.67, 2.67, 14.97], [-1.34, 4.01, 16.83], [-2.67, 2.67, 18.68], [-1.34, 4.01, 20.54], [-2.67, 5.34, 7.55], [-1.34, 6.68, 9.41], [-2.67, 5.34, 11.26], [-1.34, 6.68, 13.12], [-2.67, 5.34, 14.97], [-1.34, 6.68, 16.83], [-2.67, 5.34, 18.68], [-1.34, 6.68, 20.54], [0.0, 0.0, 7.55], [-4.01, 4.01, 9.41], [0.0, 0.0, 11.26], [-4.01, 4.01, 13.12], [0.0, 0.0, 14.97], [-4.01, 4.01, 16.83], [0.0, 0.0, 18.68], [-4.01, 4.01, 20.54], [-0.0, 2.67, 7.55], [1.34, 4.01, 9.41], [-0.0, 2.67, 11.26], [1.34, 4.01, 13.12], [-0.0, 2.67, 14.97], [1.34, 4.01, 16.83], [-0.0, 2.67, 18.68], [1.34, 4.01, 20.54], [-0.0, 5.34, 7.55], [-1.34, 1.34, 9.41], [-0.0, 5.34, 11.26], [-1.34, 1.34, 13.12], [-0.0, 5.34, 14.97], [-1.34, 1.34, 16.83], [-0.0, 5.34, 18.68], [-1.34, 1.34, 20.54], [-2.02, 4.66, 35.28], [-4.02, 3.99, 35.65], [-4.02, 3.99, 33.25], [-2.01, 4.66, 33.11], [-2.01, 4.66, 30.33], [-4.01, 3.99, 31.11], [-4.01, 4.0, 28.35], [-2.0, 4.67, 28.04], [-2.11, 4.64, 25.5], [-4.01, 4.0, 26.3], [-4.01, 4.0, 23.34], [-1.93, 4.75, 23.44], [-3.35, 1.98, 35.28], [-2.69, 6.66, 35.65], [-2.68, 6.66, 33.25], [-3.35, 1.99, 33.11], [-3.35, 1.99, 30.33], [-2.68, 6.66, 31.11], [-2.68, 6.67, 28.18], [-3.34, 1.99, 28.04], [-3.37, 2.1, 25.5], [-2.67, 6.67, 25.98], [-2.67, 6.68, 22.76], [-3.26, 1.93, 23.44], [0.65, 3.32, 35.28], [-1.35, 2.65, 35.65], [-1.35, 2.65, 33.25], [0.66, 3.32, 33.11], [0.66, 3.32, 30.33], [-1.34, 2.66, 31.11], [-1.34, 2.66, 28.18], [0.66, 3.33, 28.04], [0.69, 3.23, 25.51], [-1.34, 2.66, 25.98], [-1.34, 2.67, 22.76], [0.59, 3.41, 23.44], [-0.68, 0.65, 35.28], [-0.01, 5.32, 35.65], [-0.01, 5.32, 33.25], [-0.68, 0.65, 33.11], [-0.67, 0.65, 30.33], [-0.01, 5.33, 31.11], [-0.0, 5.33, 28.13], [-0.67, 0.66, 28.04], [-0.57, 0.68, 25.5], [-0.0, 5.34, 25.9], [-0.0, 5.34, 22.59], [-0.74, 0.59, 23.44]], "relaxed_positions_A": [[-2.67, 2.67, 7.55], [-1.34, 4.01, 9.41], [-2.67, 2.67, 11.26], [-1.34, 4.01, 13.12], [-2.67, 2.67, 14.97], [-1.34, 4.0, 16.83], [-2.72, 2.71, 18.69], [-1.31, 3.99, 20.48], [-2.67, 5.34, 7.55], [-1.34, 6.68, 9.41], [-2.67, 5.34, 11.26], [-1.34, 6.68, 13.12], [-2.67, 5.34, 14.97], [-1.34, 6.68, 16.83], [-2.71, 5.3, 18.69], [-1.35, 6.66, 20.48], [0.0, 0.0, 7.55], [-4.01, 4.01, 9.41], [0.0, 0.0, 11.26], [-4.01, 4.01, 13.12], [0.0, 0.0, 14.97], [-4.01, 4.01, 16.78], [0.04, 0.04, 18.69], [-4.01, 4.01, 20.64], [0.0, 2.67, 7.55], [1.34, 4.01, 9.41], [0.0, 2.67, 11.26], [1.34, 4.01, 13.12], [0.0, 2.67, 14.97], [1.34, 4.01, 16.83], [0.04, 2.63, 18.69], [1.35, 4.03, 20.48], [0.0, 5.34, 7.55], [-1.34, 1.34, 9.41], [0.0, 5.34, 11.26], [-1.34, 1.34, 13.12], [0.0, 5.34, 14.97], [-1.33, 1.34, 16.83], [-0.0, 5.34, 18.64], [-1.36, 1.35, 20.48], [-2.0, 4.65, 35.55], [-4.0, 3.98, 35.92], [-4.0, 3.98, 33.52], [-2.0, 4.65, 33.37], [-1.99, 4.65, 30.59], [-4.0, 3.98, 31.38], [-4.0, 4.0, 28.38], [-1.99, 4.68, 27.83], [-2.1, 4.64, 25.55], [-4.01, 4.0, 26.3], [-4.01, 4.0, 23.44], [-1.93, 4.75, 23.42], [-3.34, 1.97, 35.55], [-2.67, 6.65, 35.92], [-2.67, 6.65, 33.52], [-3.33, 1.98, 33.37], [-3.33, 1.98, 30.59], [-2.66, 6.65, 31.38], [-2.67, 6.67, 28.3], [-3.33, 1.98, 27.83], [-3.37, 2.1, 25.55], [-2.67, 6.67, 25.8], [-2.67, 6.67, 22.72], [-3.26, 1.92, 23.42], [0.67, 3.31, 35.55], [-1.33, 2.64, 35.92], [-1.33, 2.64, 33.52], [0.68, 3.31, 33.37], [0.68, 3.31, 30.59], [-1.32, 2.65, 31.38], [-1.33, 2.67, 28.3], [0.67, 3.35, 27.83], [0.7, 3.24, 25.55], [-1.33, 2.67, 25.81], [-1.33, 2.67, 22.72], [0.59, 3.41, 23.42], [-0.67, 0.64, 35.55], [0.0, 5.31, 35.92], [0.01, 5.31, 33.52], [-0.66, 0.64, 33.37], [-0.66, 0.64, 30.59], [0.01, 5.32, 31.38], [0.0, 5.34, 28.27], [-0.68, 0.66, 27.83], [-0.57, 0.69, 25.55], [0.0, 5.34, 25.86], [0.0, 5.34, 22.62], [-0.74, 0.59, 23.42]], "largest_force_eV_per_A": 0.066}, "notes_on_the_results": {"warnings": ["The joined cell has rearranged, moving an atom of Ta in TaN by 1.3 Å, and another search could end elsewhere.", "In the joined cell, through much of the slab of TaN, some distances between neighbours have changed by about 0.5 Å beyond any strain, so it may no longer have the structure that is named."]}, "run_times": ["structure search with the learned potential PET-MAD and D3 (88 atoms): 199 s on 16 vCPUs (AMD EPYC).", "r²SCAN+rVV10 relaxation of a slab in our DFT code, 5 runs (40 to 88 atoms): 99 to 3,101 s each on 16 vCPUs (AMD EPYC, Intel Xeon).", "r²SCAN+rVV10 single point of a slab in our DFT code (88 atoms): 440 s on 60 vCPUs (AMD EPYC).", "r²SCAN+rVV10 single point of a slab in our DFT code, 4 runs (40 to 88 atoms): 38 to 504 s each on 16 vCPUs (AMD EPYC, Intel Xeon)."]}